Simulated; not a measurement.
{"material": "amorphous Ta₅₀Hf₃₅Nb₁₅ oxide", "family": "amorphous high-κ oxides", "design": {"base": "Ta", "second": "Nb", "second_percent": 15, "third": "Hf", "third_percent": 35, "fourth": null, "fourth_percent": 0, "nitrogen": 0}, "nominal_atomic_percent": {"Hf": 10.53, "Nb": 4.51, "O": 69.92, "Ta": 15.04}, "method": "One cell of this glass, which learned potentials quenched from the melt and DFT then relaxed. One cell's values scatter about the glass's. Springs kept the hot anions from pairing. So fast a quench leaves more disorder than a real glass has, and the composition may really crystallise or unmix. VASP then calculated the cells in r²SCAN+rVV10 at one k-point, without spin. A cell counts as relaxed if no force is over 0.15 eV/Å. A learned potential proposes how the ions follow a strain or a field, and directions in which it slides are pinned. That can leave one cell's modulus a fifth too high. The moduli are Voigt's averages, an upper bound. Neighbours are counted within 1.32 times the cation's usual distance to its three nearest anions, and their means are over the cations. The mean bond length averages each kind of bond's median. The formation energy is from the elements' crystals and molecules, whose runs had their own cutoff and k-meshes, with no correction. The electrons' responses are plain r²SCAN's. The spectrum is of independent electrons on a finer mesh, with the empty bands raised by HSE06's shift. Tauc's line is fitted where α is 30,000 to 200,000 per cm, and no gap is given where it ends well below the cells' lowest transitions. The index is at 633 nm, from ε∞ in a finite field, with that spectrum's dispersion.", "check_against_measurements": {"summary": "Against measurements on dense films and bulk glasses of oxides and oxynitrides, this method's mean error, and its root-mean-square error in a change, were: density 1% low and 5% (45 cases); Young's modulus 18% low and 21% (29 cases); index 1% high and 3% (34 cases); dielectric constant κ 3% low and 37% (76 cases); Tauc gap 13% low and 23% (31 cases, and 1 with no value). Over amorphous materials of all sorts, they were 1% high and 2% for 50 bond lengths, and 1% high and 13% for 53 coordination numbers. No formation energy or thermal conductivity was compared.", "properties": {"density": {"bar": "met", "least_change_taken_as_resolved": "12%"}, "Young's modulus": {"bar": "missed, with an error in a change of 21% (23% among films), against a bar of 11% and 64% for predicting no change", "least_change_taken_as_resolved": "26%"}, "refractive index": {"bar": "missed, with an error in a change of 4.1% among films, against a bar of 3.5% and 19% for predicting no change", "least_change_taken_as_resolved": "7%"}, "dielectric constant κ": {"bar": "missed, with an error in a change of 37% (45% among films), against a bar of 15% and 90% for predicting no change", "least_change_taken_as_resolved": "57%"}, "Tauc gap": {"bar": "missed, with an error in a change of 23%, against a bar of 9% and 39% for predicting no change", "least_change_taken_as_resolved": "26%"}, "mean bond length": {"bar": "missed, with an error in a change of 2.7% among films, against a bar of 2% and 22% for predicting no change", "least_change_taken_as_resolved": "4%"}, "mean coordination number": {"bar": "missed, with an error in a change of 13% (15% among films), against a bar of 10% and 69% for predicting no change", "least_change_taken_as_resolved": "17%"}}}, "atoms_in_the_cell": {"Hf": 11, "Nb": 4, "O": 72, "Ta": 16}, "density_g_per_cm3": 7.823, "youngs_modulus_gpa": 114.907, "mean_coordination": 6.0, "mean_bond_length_angstrom": 2.025, "formation_energy_ev_per_atom": -3.228, "static_dielectric_constant": 16.557, "refractive_index": 2.117, "tauc_gap_ev": 4.501, "bulk_modulus_gpa": 94.787, "shear_modulus_gpa": 44.264, "electronic_dielectric_constant": 4.311, "hse06_gap_between_levels_at_gamma_ev": 4.242, "failures": [], "structure_from_the_learned_potential": {"cubic_cell_side_angstrom": 11.101, "positions_angstrom": {"Hf": [[10.896, 6.436, 1.286], [10.593, 1.047, 2.531], [7.024, 6.212, 6.636], [3.985, 4.818, 5.0], [1.685, 2.489, 6.102], [5.936, 6.004, 9.919], [0.524, 2.433, 9.51], [6.639, 8.323, 3.781], [9.134, 4.633, 9.526], [8.602, 3.359, 1.153], [6.608, 2.55, 9.336]], "Nb": [[5.201, 2.02, 2.58], [0.54, 3.83, 3.42], [7.197, 9.347, 6.833], [5.951, 5.469, 2.295]], "O": [[7.171, 0.84, 3.252], [8.294, 2.912, 8.303], [4.909, 3.921, 3.281], [4.866, 3.929, 9.418], [3.217, 6.202, 9.596], [1.902, 1.176, 10.547], [4.78, 9.053, 3.748], [0.625, 9.808, 6.75], [6.53, 7.334, 1.972], [5.263, 6.826, 8.06], [0.2, 7.39, 3.082], [3.324, 8.497, 6.32], [2.014, 3.965, 4.691], [6.487, 9.616, 0.054], [7.412, 4.022, 10.564], [8.301, 2.108, 5.66], [4.875, 7.731, 10.659], [0.196, 10.704, 1.334], [7.98, 9.545, 4.907], [7.485, 7.086, 10.638], [7.863, 6.842, 4.655], [3.798, 2.829, 5.938], [3.625, 2.079, 1.516], [3.08, 7.568, 1.731], [5.326, 0.331, 1.474], [0.987, 4.897, 2.053], [2.123, 9.268, 4.102], [1.776, 3.918, 10.207], [7.604, 4.729, 2.357], [10.061, 8.061, 0.232], [7.128, 1.039, 10.455], [6.079, 9.68, 8.36], [2.205, 2.853, 8.029], [9.887, 0.283, 4.187], [10.02, 2.954, 10.579], [9.003, 7.268, 2.303], [4.584, 0.46, 9.905], [6.444, 0.056, 5.946], [8.348, 8.015, 7.385], [9.582, 5.172, 0.434], [3.14, 5.319, 7.194], [4.808, 1.264, 4.236], [1.779, 0.719, 5.228], [8.939, 1.227, 1.33], [1.12, 2.098, 2.905], [7.382, 5.481, 8.528], [5.717, 1.959, 7.666], [10.614, 3.814, 8.183], [10.447, 7.407, 5.871], [8.774, 10.048, 0.22], [10.337, 9.175, 8.813], [1.369, 7.294, 7.889], [1.3, 6.668, 0.047], [8.694, 4.943, 6.334], [5.021, 6.486, 3.758], [6.693, 2.478, 1.501], [7.526, 9.601, 2.306], [6.13, 8.122, 5.952], [3.39, 8.723, 9.034], [1.306, 9.084, 10.56], [10.914, 3.082, 5.473], [2.762, 6.432, 4.633], [5.229, 5.277, 0.645], [10.038, 6.311, 8.851], [9.933, 3.028, 2.666], [5.689, 4.999, 5.961], [8.821, 10.835, 7.02], [10.61, 0.368, 9.65], [10.204, 5.144, 4.005], [3.511, 9.8, 0.332], [3.652, 11.052, 6.761], [0.199, 1.423, 7.461]], "Ta": [[9.402, 3.324, 6.666], [8.086, 8.245, 0.882], [4.876, 1.228, 6.204], [2.228, 10.078, 5.769], [10.735, 9.853, 10.886], [3.357, 7.832, 3.554], [10.477, 10.873, 7.801], [9.809, 6.888, 4.141], [3.446, 0.602, 0.265], [3.383, 7.254, 7.719], [7.284, 0.199, 1.094], [5.071, 9.565, 9.958], [8.091, 0.433, 4.776], [3.082, 4.336, 8.955], [2.742, 7.796, 10.906], [10.655, 7.586, 7.748]]}}, "structure_relaxed_by_dft": {"cubic_cell_side_angstrom": 11.065, "positions_angstrom": {"Hf": [[10.869, 6.418, 1.284], [10.578, 1.022, 2.534], [7.008, 6.185, 6.623], [3.978, 4.792, 4.98], [1.676, 2.5, 6.093], [5.891, 5.977, 9.883], [0.516, 2.434, 9.486], [6.61, 8.295, 3.766], [9.1, 4.634, 9.506], [8.584, 3.341, 1.161], [6.597, 2.542, 9.309]], "Nb": [[5.199, 1.982, 2.581], [0.559, 3.811, 3.39], [7.167, 9.312, 6.816], [5.93, 5.442, 2.288]], "O": [[7.116, 0.849, 3.246], [8.286, 2.892, 8.284], [4.909, 3.894, 3.273], [4.863, 3.897, 9.39], [3.237, 6.182, 9.562], [1.891, 1.183, 10.505], [4.759, 9.037, 3.736], [0.6, 9.798, 6.738], [6.511, 7.307, 1.956], [5.261, 6.806, 8.017], [0.214, 7.412, 3.052], [3.318, 8.487, 6.27], [2.026, 3.949, 4.667], [6.485, 9.551, 0.044], [7.39, 3.996, 10.549], [8.274, 2.098, 5.647], [4.854, 7.703, 10.632], [0.23, 10.655, 1.334], [7.963, 9.497, 4.891], [7.465, 7.037, 10.579], [7.834, 6.814, 4.631], [3.783, 2.831, 5.945], [3.619, 2.091, 1.516], [3.063, 7.538, 1.733], [5.296, 0.312, 1.465], [1.027, 4.901, 2.046], [2.094, 9.273, 4.062], [1.749, 3.921, 10.195], [7.59, 4.712, 2.366], [10.033, 8.034, 0.22], [7.11, 1.007, 10.404], [6.067, 9.669, 8.336], [2.188, 2.83, 8.026], [9.849, 0.252, 4.174], [9.973, 2.938, 10.556], [8.972, 7.256, 2.288], [4.556, 0.477, 9.885], [6.395, 0.028, 5.908], [8.329, 7.975, 7.37], [9.553, 5.154, 0.442], [3.118, 5.296, 7.177], [4.764, 1.252, 4.241], [1.773, 0.741, 5.204], [8.924, 1.209, 1.347], [1.15, 2.076, 2.862], [7.348, 5.428, 8.503], [5.721, 1.938, 7.638], [10.59, 3.829, 8.165], [10.443, 7.381, 5.848], [8.759, 10.029, 0.215], [10.279, 9.162, 8.795], [1.378, 7.303, 7.882], [1.295, 6.632, 0.018], [8.682, 4.938, 6.317], [4.999, 6.464, 3.741], [6.681, 2.456, 1.487], [7.493, 9.578, 2.297], [6.099, 8.084, 5.928], [3.407, 8.699, 8.986], [1.323, 9.057, 10.49], [10.89, 3.101, 5.432], [2.756, 6.416, 4.666], [5.205, 5.249, 0.643], [10.018, 6.3, 8.837], [9.918, 3.003, 2.673], [5.68, 4.97, 5.943], [8.751, 10.797, 6.99], [10.592, 0.385, 9.623], [10.185, 5.145, 3.952], [3.504, 9.757, 0.344], [3.604, 11.02, 6.796], [0.144, 1.46, 7.408]], "Ta": [[9.389, 3.313, 6.651], [8.053, 8.214, 0.849], [4.837, 1.212, 6.2], [2.203, 10.06, 5.744], [10.712, 9.819, 10.841], [3.325, 7.818, 3.562], [10.413, 10.862, 7.779], [9.779, 6.888, 4.117], [3.416, 0.602, 0.292], [3.376, 7.233, 7.669], [7.27, 0.194, 1.085], [5.041, 9.554, 9.93], [8.052, 0.424, 4.77], [3.069, 4.317, 8.945], [2.742, 7.766, 10.874], [10.613, 7.577, 7.725]]}}, "run_times": ["melt and quench on the learned potential PET-MAD-S 1.6 (with VASP's single points, to correct its pressure), 6 runs (100 to 103 atoms): 8,158 to 10,498 s each on 4 vCPUs (AMD EPYC).", "r²SCAN+rVV10 relaxation in VASP, 6 runs (100 to 103 atoms): 581 to 3,991 s each on 16 vCPUs (AMD EPYC, Intel Xeon).", "r²SCAN response to a field in VASP, 4 runs (100 to 103 atoms): 1,042 to 2,178 s each on 16 vCPUs (AMD EPYC, Intel Xeon).", "r²SCAN+rVV10 force constants in VASP, 4 runs (100 to 103 atoms): 520 to 945 s each on 16 vCPUs (AMD EPYC, Intel Xeon).", "r²SCAN+rVV10 elastic constants in VASP, 6 runs (100 to 103 atoms): 823 to 2,388 s each on 16 vCPUs (AMD EPYC).", "HSE06 levels in VASP, 4 runs (100 to 103 atoms): 221 to 449 s each on 16 vCPUs (AMD EPYC).", "r²SCAN optical spectrum in VASP, 4 runs (100 to 103 atoms): 493 to 650 s each on 16 vCPUs (AMD EPYC, Intel Xeon)."]}